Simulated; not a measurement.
{"material": "amorphous Si₆₄C₂₀H₈N₈ at 2.433 g/cm³", "nominal_atomic_percent": {"C": 20.0, "H": 8.0, "N": 8.0, "Si": 64.0}, "how_its_cells_were_made": "Learned potentials (NEPs) cooled 6 melts of about 105 atoms (starting temperature 3200 to 3500 K) at 7.2 to 28 K/ps, at the stated density. Of several coolings of each, the amorphous one of lowest energy was annealed by the learned potential PET-MAD. The amorphous ones were 6 from the NEP fitted to PBEsol. VASP, in r²SCAN+rVV10 without spin, then relaxed each glass's atoms at 0 K. Springs hindered gas molecules from forming while it was hot. The density is an input. So fast a quench leaves far more dangling bonds than a real film has, and the composition may really crystallise or unmix.", "cell": "Number 5 of 6. One cell's values scatter about the glass's.", "atoms_in_the_cell": {"C": 21, "H": 8, "N": 8, "Si": 66}, "structure": {"method": "A learned potential's quench, last relaxed in r²SCAN+rVV10 by our DFT code.", "cubic_cell_side_angstrom": 11.496, "positions_angstrom": {"C": [[2.2, 10.82, 3.74], [3.3, 0.71, 1.45], [9.33, 3.16, 6.57], [9.64, 1.91, 3.88], [0.71, 1.68, 2.01], [0.6, 9.36, 5.74], [3.21, 3.66, 1.07], [1.18, 10.21, 0.98], [3.63, 8.35, 4.92], [5.41, 2.35, 2.94], [10.72, 10.8, 3.28], [0.69, 4.78, 2.51], [1.12, 7.99, 3.11], [6.92, 1.3, 5.59], [3.89, 9.08, 1.82], [9.5, 11.4, 6.26], [0.42, 3.69, 11.1], [0.5, 0.8, 10.4], [2.59, 2.63, 3.93], [9.54, 1.42, 0.7], [0.51, 1.08, 5.39]], "H": [[5.63, 5.89, 8.46], [8.74, 4.58, 10.35], [3.03, 5.76, 3.32], [4.23, 6.08, 0.11], [2.36, 5.2, 4.63], [8.38, 6.64, 9.9], [9.87, 2.58, 9.83], [1.05, 10.34, 8.26]], "N": [[0.99, 6.4, 0.3], [5.23, 11.11, 3.59], [5.67, 5.15, 2.08], [6.49, 4.32, 6.51], [3.1, 6.32, 2.45], [2.91, 10.87, 6.65], [7.56, 3.91, 4.14], [0.2, 4.01, 5.22]], "Si": [[6.83, 6.3, 1.37], [0.82, 9.88, 2.75], [6.29, 1.38, 1.5], [1.72, 5.31, 7.83], [1.48, 0.51, 0.72], [11.07, 5.37, 11.31], [9.26, 8.74, 1.06], [1.42, 7.75, 10.75], [10.48, 1.05, 2.4], [8.51, 0.58, 4.8], [8.91, 10.1, 3.25], [1.59, 3.58, 9.55], [4.47, 0.95, 0.01], [6.55, 0.14, 7.27], [7.57, 3.19, 5.77], [9.15, 8.01, 4.34], [9.74, 6.46, 9.31], [0.03, 5.53, 6.13], [2.47, 9.79, 5.33], [9.47, 5.16, 7.19], [5.59, 4.45, 8.0], [7.53, 4.52, 11.24], [1.49, 1.13, 3.75], [10.72, 2.58, 5.32], [1.47, 4.12, 4.08], [7.56, 1.36, 9.09], [5.25, 5.17, 5.46], [4.52, 8.22, 8.11], [3.51, 2.28, 5.58], [8.81, 3.36, 3.08], [1.28, 6.45, 2.01], [8.38, 10.0, 7.04], [3.76, 3.05, 10.74], [5.95, 4.08, 3.45], [8.11, 2.64, 1.05], [6.6, 10.66, 2.46], [5.05, 7.56, 5.84], [5.68, 8.63, 1.16], [8.07, 9.43, 10.69], [10.7, 10.92, 10.0], [3.6, 4.27, 6.84], [9.86, 9.0, 8.67], [4.12, 10.62, 10.14], [7.64, 7.9, 6.11], [10.78, 2.16, 10.94], [9.63, 1.55, 7.65], [5.75, 8.94, 10.25], [3.64, 2.36, 2.36], [6.1, 3.28, 9.87], [1.26, 3.47, 1.27], [3.73, 10.81, 2.67], [0.08, 7.78, 4.78], [11.32, 9.34, 0.02], [0.72, 1.56, 8.64], [1.95, 0.9, 6.67], [8.92, 6.81, 2.38], [4.26, 10.57, 7.73], [4.1, 5.27, 1.35], [5.41, 1.2, 4.45], [2.75, 9.35, 0.3], [3.11, 8.02, 3.2], [0.55, 9.08, 7.61], [2.18, 7.52, 8.51], [11.06, 10.96, 5.26], [10.31, 4.94, 2.11], [8.71, 0.21, 10.86]]}}, "density": {"method": "It's an input.", "g_per_cm3": 2.43}, "pressure": {"method": "The static pressure at that density, in r²SCAN+rVV10 by our DFT code.", "known_error": "It was within 1.5 GPa of VASP's in 19 films. It depends on the quench, and isn't a prediction of a deposited film's stress.", "gpa": -5.1}, "thermal_conductivity": {"method": "Calculated by the harmonic theory of Allen and Feldman, in r²SCAN+rVV10 without spin, by our plane-wave PAW DFT code. That relaxed the cell's atoms again at its volume, to 0.003 eV/Å, and found its force constants by perturbation theory, at 500 eV and the k-point (¼, ¼, ¼). They were interpolated to 4×4×4 wavevectors, with the long-ranged forces of the Born charges. A mode's diffusivity sums its couplings to the others by the heat flux, and we gave that sum's delta function a Gaussian's standard deviation of 1.3 meV, which is four spacings of the lower half of the modes. The modes have Bose–Einstein statistics, and the structure is frozen at every temperature. Anharmonicity, the long free paths of sound waves, any electrons' heat and a film's interfaces are left out.", "known_error": "It failed its check, and can read far too low. For 17 films of silicon nitride, silicon and carbon at room temperature, it gave a median 0.7 of the measured value, and 0.4 to 1.0 for eight in ten. It told them apart no better than one constant does. Hydrogenated silicon came out at a third of the measured value, and a bulk diamond-like carbon at under a tenth. Three carbon films read 0.8 to 1.5 at room temperature, and 0.4 to 0.9 at 100 K.", "cautions": ["Some of these results are doubtful; see the notes after them."], "at_300_k_w_per_m_k": 0.782, "along_x_y_and_z_at_300_k_w_per_m_k": [0.797, 0.827, 0.723], "by_temperature_w_per_m_k": {"100 K": 0.399, "150 K": 0.567, "200 K": 0.672, "250 K": 0.738, "300 K": 0.782, "400 K": 0.834, "500 K": 0.861, "600 K": 0.877}, "notes_on_the_results": {"cautions": ["In this cell, halving or doubling the Gaussian changes the value at 100 K by 16%."]}}, "dielectric_response": {"method": "Perturbation theory in r²SCAN+rVV10 by our DFT code, on a shifted 2×2×2 mesh, with the ions' part from the harmonic modes at Γ. One soft mode can dominate that part in a cell.", "known_error": "These weren't checked against measurements, and defect levels in a quenched cell's gap can inflate them. In 16 cells the electronic constant was a median 7% above that of a method in VASP, and the static one 11%.", "electronic_dielectric_constant": 14.0, "static_dielectric_constant": 18.4, "mean_born_charges_e": {"C": -3.16, "H": -0.51, "N": -3.28, "Si": 1.47}}, "run_times": ["r²SCAN+rVV10 relaxation, perturbation theory with a field and Allen–Feldman sums in our DFT code (103 atoms): 785 s on 16 vCPUs (AMD EPYC)."]}